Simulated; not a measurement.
{"title": "Diffusion of O through TiSi₂, as an interstitial", "series": ["Light impurities in TiSi₂, between the sites", "O in silicides, between the sites"], "method": "Plane-wave PAW DFT in VASP 6.6.1, in a neutral periodic cell of the ideal crystal, of fixed size, with no spin–orbit coupling. The supercells have no spin, though PBEsol tested the guest's main structures for a moment. The learned potentials PET-OMat-S 1.0 and PET-MAD-S 1.6 proposed structures and shaped the optimiser's steps, and give none of the values. r²SCAN relaxed them with quicker settings: a coarse 2×2×2 k-mesh, a smearing of 0.2 eV, a cutoff of 400 eV, and softer PAW datasets, some with fewer semicore shells. Those also gave the guest's force constants, by central differences with the host held still. Its final energies are single points at 500 eV, with the recommended or harder datasets, on a 5×5×5 mesh in the coarse mesh's density (Harris's energy), extrapolated from a smearing of 0.1 eV to none. For those each structure was given any symmetry that it had within 0.1 Å, and stretched to those datasets' lattice, which was relaxed at 800 eV. r²SCAN+rVV10, PBEsol and RPBE gave single points at those structures on the coarse mesh, stretched to each one's own lattice (for r²SCAN+rVV10 only to first order, by the pressure), and take r²SCAN's correction for the mesh and its force constants. Each relaxed its own gases and elements.", "search": "Between them the potentials found 13 forms and tried 113 paths. r²SCAN's runs on those that could matter numbered 22 for single points, 7 for relaxations and 8 for searches for saddles. Each new saddle that converged was followed down to its ends. Twenty random cases were searched again, harder and from another seed but with the same potentials. They gave no path that was over 0.02 eV (1%) lower. The guest may push out a host atom that stays near, but the crystal has no other defect. In a real film, grain boundaries are often much faster than the lattice.", "definitions": "A migration barrier is the highest saddle of the lowest path found on which the guest can travel without end in those directions, over its lowest form. Directions are on the conventional cell's three axes. The diffusivity is a lone interstitial's, from harmonic transition-state theory for each hop found, summed over the crystal's network of them. It counts only the guest's own vibrations, and leaves out the host's, tunnelling, recrossing, expansion, melting and changes of phase. The theory fails where a barrier is under a few kT, and an error of 0.1 eV is 0.75 decades at 400 °C. The activation energy and D₀ are those of the tangent to ln D against 1/kT. The permeability is the interstitials' steady flux times a film's thickness, with 1 bar of each named gas on one side and no guest on the other. It assumes a dilute solution, surfaces in equilibrium with the gases, and that no compound of the guest forms, so under a reactive gas it's only a coefficient, to be scaled down to the guest's real activity. A relaxation volume is the defect's swelling of the crystal at a fixed shape: the rise in the cell's pressure times its volume, over the bulk modulus for an even scaling of the perfect crystal. A free crystal's can differ much where the crystal is anisotropic or its atoms shift under pressure, and a small one even in sign. The strain energy is roughly what the even swelling would release, and hasn't been taken off.", "known_errors": "The main method was set against measurements of B, C, N or O in compounds: 1 of its activation energies was off by 8% (0.17 eV too high). That had too few cases for a verdict. Any other quantity here is unchecked. In tests, a still finer mesh moved barriers by up to 0.04 eV (3%) in eight cases, harder datasets at 600 eV by up to 0.01 eV (1%) in six, and a self-consistent density by as much in five. The fine mesh's own correction can be 0.2 eV (about 10%), so the path that the coarse one chose may not be quite the lowest. The cell's size wasn't tested. Relaxation volumes come from the coarse mesh, and were up to 12% off for five interstitials, and probably about 20% for copper's vacancy, though one doubtful test gave 50%. A hop that seemed to lie well under the highest had only one single point, which can miss its top.", "doubts": ["Some of these results are doubtful; see the notes after them."], "host": {"name": "TiSi₂", "structure": "the C54 phase", "space_group": "Fddd (70)", "r²SCAN lattice constants, Å": [4.783, 8.236, 8.526], "r²SCAN bulk modulus, under a uniform stretch with no relaxation, GPa": 151, "supercell": "96 sites, about 12 Å or more from their images", "formation energy, eV per atom": {"r²SCAN": -0.52, "r²SCAN+rVV10": -0.55, "PBEsol": -0.67, "RPBE": -0.52}, "r²SCAN mean Bader charges, e": {"Ti": 1.23, "Si": -0.62}}, "traps": "In r²SCAN, the Si vacancy binds this guest by 2.00 eV. In r²SCAN, the Ti vacancy binds this guest by 1.61 eV. Such traps lower the effective diffusivity, but not the steady permeation by interstitials.", "values": {"migration barrier along [1 0 0], eV": {"static": {"r²SCAN": 0.48, "r²SCAN+rVV10": 0.48, "PBEsol": 0.42, "RPBE": 0.37}, "with zero-point energies": {"r²SCAN": 0.46, "r²SCAN+rVV10": 0.46, "PBEsol": 0.39, "RPBE": 0.35}}, "migration barrier in all three dimensions, eV": {"static": {"r²SCAN": 0.54, "r²SCAN+rVV10": 0.55, "PBEsol": 0.5, "RPBE": 0.47}, "with zero-point energies": {"r²SCAN": 0.52, "r²SCAN+rVV10": 0.53, "PBEsol": 0.48, "RPBE": 0.44}}, "agreement": "r²SCAN, r²SCAN+rVV10, PBEsol and RPBE put the lowest static barrier from 0.37 to 0.48 eV, a spread of 23% of r²SCAN's value.", "diffusivity in the fastest direction": {"direction, in r²SCAN at 400 °C": "along [1 0 0]", "log₁₀ D, with D in m²/s": {"100 °C": {"r²SCAN": -13.0, "r²SCAN+rVV10": -13.0, "PBEsol": -12.1, "RPBE": -11.5}, "400 °C": {"r²SCAN": -10.2, "r²SCAN+rVV10": -10.2, "PBEsol": -9.6, "RPBE": -9.3}, "800 °C": {"r²SCAN": -8.8, "r²SCAN+rVV10": -8.8, "PBEsol": -8.5, "RPBE": -8.3}}, "activation energy at 400 °C, eV": {"r²SCAN": 0.48, "r²SCAN+rVV10": 0.48, "PBEsol": 0.41, "RPBE": 0.37}, "log₁₀ D₀ at 400 °C, with D₀ in m²/s": {"r²SCAN": -6.6, "r²SCAN+rVV10": -6.6, "PBEsol": -6.5, "RPBE": -6.5}}, "diffusivity in the slowest direction": {"direction, in r²SCAN at 400 °C": "along [0 0 1]", "log₁₀ D, with D in m²/s": {"100 °C": {"r²SCAN": -13.9, "r²SCAN+rVV10": -14.0, "PBEsol": -13.5, "RPBE": -12.7}, "400 °C": {"r²SCAN": -10.8, "r²SCAN+rVV10": -10.8, "PBEsol": -10.5, "RPBE": -10.0}, "800 °C": {"r²SCAN": -9.3, "r²SCAN+rVV10": -9.3, "PBEsol": -9.1, "RPBE": -8.8}}, "activation energy at 400 °C, eV": {"r²SCAN": 0.53, "r²SCAN+rVV10": 0.53, "PBEsol": 0.5, "RPBE": 0.44}, "log₁₀ D₀ at 400 °C, with D₀ in m²/s": {"r²SCAN": -6.8, "r²SCAN+rVV10": -6.8, "PBEsol": -6.8, "RPBE": -6.7}}, "log₁₀ of the permeability in the fastest direction, in atoms m⁻¹ s⁻¹": {"under O₂": {"100 °C": {"r²SCAN": 25.1, "r²SCAN+rVV10": 26.3, "PBEsol": 25.8, "RPBE": 19.5}, "400 °C": {"r²SCAN": 21.8, "r²SCAN+rVV10": 22.5, "PBEsol": 22.2, "RPBE": 18.7}, "800 °C": {"r²SCAN": 20.4, "r²SCAN+rVV10": 20.8, "PBEsol": 20.6, "RPBE": 18.4}}, "under H₂O and H₂": {"100 °C": {"r²SCAN": -3.2, "r²SCAN+rVV10": -2.0, "PBEsol": -4.6, "RPBE": -7.3}, "400 °C": {"r²SCAN": 7.3, "r²SCAN+rVV10": 8.0, "PBEsol": 6.5, "RPBE": 5.0}, "800 °C": {"r²SCAN": 12.3, "r²SCAN+rVV10": 12.7, "PBEsol": 11.8, "RPBE": 10.9}}}}, "the lowest form, in r²SCAN": {"form": "The guest lies 1.44 Å from the nearest site, which is one of Si.", "guest's nearest atoms' distances, Å": {"Si": [1.75, 1.75], "Ti": [1.94]}, "guest's Bader charge, e": -1.68, "guest's Bader volume, Å³": 10.1, "quanta of the guest's vibrations, meV": [30, 65, 75], "relaxation volume, Å³": 9.2, "strain energy of the fixed cell, eV": 0.03, "atoms around the guest (x y z from it, Å)": "Si -1.34 0.99 -0.56; Si 1.34 -0.99 -0.56; Ti 0.00 0.00 1.94; Ti -1.16 -2.01 -0.36; Ti 1.16 2.01 -0.36; Si 0.02 1.36 -2.59; Si -0.02 -1.36 -2.59; Si 2.40 -1.34 1.78; Si -2.40 1.34 1.78; Si 2.40 1.33 1.79; Si -2.40 -1.33 1.79; Si -0.01 2.81 1.79; Si 0.01 -2.81 1.79; Ti 2.40 0.01 -2.54; Ti -2.40 -0.01 -2.54"}, "the highest saddle for travel along [1 0 0], in r²SCAN": {"on a hop in which": "the guest moves 0.95 Å", "form": "The guest lies 1.12 Å from the nearest site, which is one of Si.", "guest's nearest atoms' distances, Å": {"Si": [1.66], "Ti": [1.89, 2.05]}, "guest's Bader charge, e": -1.5, "guest's Bader volume, Å³": 9.7, "quanta of the guest's vibrations across the path, meV": [35, 92], "relaxation volume, Å³": 10.1, "strain energy of the fixed cell, eV": 0.04, "atoms around the guest (x y z from it, Å)": "Si 0.31 -1.60 -0.33; Ti 0.31 1.85 -0.23; Ti -0.86 -0.31 1.84; Si -2.32 0.38 -0.24; Si 1.58 1.09 1.94; Si -0.94 1.05 -2.43; Ti 1.47 -0.34 -2.37; Si 2.78 0.42 -0.28; Si 1.56 -1.70 1.93; Si -0.93 -1.65 -2.43; Ti -2.12 -2.44 -0.27; Si -0.92 2.49 1.89"}, "the highest saddle for travel in all three dimensions, in r²SCAN": {"on a hop in which": "the guest moves 1.59 Å", "form": "The guest lies 1.01 Å from the nearest site, which is one of Si.", "guest's nearest atoms' distances, Å": {"Si": [1.67, 1.96], "Ti": [1.9]}, "guest's Bader charge, e": -1.58, "guest's Bader volume, Å³": 10.2, "quanta of the guest's vibrations across the path, meV": [33, 88], "relaxation volume, Å³": 10.2, "strain energy of the fixed cell, eV": 0.04, "atoms around the guest (x y z from it, Å)": "Si 1.39 0.80 0.47; Ti -1.61 -0.98 0.27; Si -0.43 -0.11 -1.91; Si 0.92 -2.39 0.22; Ti -0.35 1.17 2.31; Si -1.61 2.13 0.22; Si -0.33 -1.69 2.41; Ti 2.11 1.23 -1.93; Si -0.32 2.48 -1.90; Si 2.04 -1.56 -1.86; Si 2.12 -0.26 2.44; Ti 0.86 3.29 0.23; Ti 3.30 -0.88 0.25"}, "path": {"about": "These hops can be repeated without end, with any steps between forms that differ by under 0.35 Å, which are taken to have no barrier and aren't listed. Energies here are r²SCAN's with the quicker settings, which can be 0.1 eV or more off, over form A, which is the lowest. A form with no energy wasn't fully relaxed in DFT, and its shape may be a learned potential's.", "forms": {"A": {"energy, eV": 0.0, "form": "The guest lies 1.44 Å from the nearest site, which is one of Si.", "guest's nearest atoms' distances, Å": {"Si": [1.75, 1.75], "Ti": [1.94]}}, "B": {"energy, eV": 0.15, "form": "The guest lies 1.51 Å from the nearest site, which is one of Si.", "guest's nearest atoms' distances, Å": {"Si": [1.77, 1.78], "Ti": [1.99, 2.0]}}, "C": {"energy, eV": 0.36, "form": "The guest lies 1.02 Å from the nearest site, which is one of Si.", "guest's nearest atoms' distances, Å": {"Si": [1.65], "Ti": [1.87]}}}, "hops": [{"from": "A", "to": "B", "top, eV": null, "note": "No saddle was shown to join these forms. The path is a learned potential's or a straight one, which DFT checked only by single points."}, {"from": "B", "to": "C", "in which": "the guest moves 0.95 Å", "top, eV": 0.46}, {"from": "C", "to": "B", "in which": "the guest moves 0.95 Å", "top, eV": 0.46}, {"from": "B", "to": "A", "top, eV": null, "note": "No saddle was shown to join these forms. The path is a learned potential's or a straight one, which DFT checked only by single points."}]}, "notes_on_the_results": {"doubts": ["The barrier of a further direction rests on a hop that DFT checked only by single points, as no descent from a saddle confirmed it. Without that hop the quicker settings give 0.58 eV, in place of 0.53.", "The barrier rests on a hop that DFT checked only by single points, as no descent from a saddle confirmed it. Without that hop the quicker settings give 0.53 eV, in place of 0.46."]}, "run_times": ["a perfect crystal, relaxed in r²SCAN in VASP, 4 runs (2 to 6 atoms): 74 to 2,178 s each on 32 vCPUs (AMD EPYC, Intel Xeon).", "a perfect crystal, relaxed in PBEsol in VASP, 3 runs (2 to 6 atoms): 35 to 829 s each on 32 vCPUs (AMD EPYC).", "a perfect crystal, relaxed in RPBE in VASP, 3 runs (2 to 6 atoms): 33 to 1,400 s each on 32 vCPUs (AMD EPYC, Intel Xeon).", "a perfect crystal, relaxed in r²SCAN+rVV10 in VASP, 3 runs (2 to 6 atoms): 77 to 1,338 s each on 32 vCPUs (AMD EPYC).", "a reference gas, relaxed in r²SCAN in VASP, with its vibrations, 3 runs (2 to 3 atoms): 197 to 478 s each on 16 vCPUs (AMD EPYC).", "a reference gas, relaxed in PBEsol in VASP, with its vibrations, 3 runs (2 to 3 atoms): 195 to 297 s each on 16 vCPUs (AMD EPYC, Intel Xeon).", "a reference gas, relaxed in RPBE in VASP, with its vibrations, 3 runs (2 to 3 atoms): 90 to 297 s each on 16 vCPUs (AMD EPYC, Intel Xeon).", "a reference gas, relaxed in r²SCAN+rVV10 in VASP, with its vibrations, 3 runs (2 to 3 atoms): 550 to 1,077 s each on 16 vCPUs (AMD EPYC).", "single points in r²SCAN and r²SCAN+rVV10 in VASP, with Bader charges by critic2, and r²SCAN's levels on the fine mesh, 9 runs (96 to 97 atoms): 1,942 to 8,375 s each on 32 vCPUs (AMD EPYC, Intel Xeon).", "a PBEsol single point in VASP, on the coarse mesh, 9 runs (96 to 97 atoms): 279 to 807 s each on 16 vCPUs (AMD EPYC, Intel Xeon).", "a RPBE single point in VASP, on the coarse mesh, 9 runs (96 to 97 atoms): 398 to 736 s each on 16 vCPUs (AMD EPYC, Intel Xeon).", "a search for forms and paths with the learned potential PET-OMat-S 1.0, which only proposes structures (97 atoms): 704 s on 8 vCPUs (AMD EPYC).", "a search for forms and paths with the learned potential PET-MAD-S 1.6, which only proposes structures (97 atoms): 941 s on 8 vCPUs (AMD EPYC).", "the choice of the next runs, with any further paths from the learned potential PET-OMat-S 1.0, 9 runs: 2 to 31 s each on 4 vCPUs (AMD EPYC, Intel Xeon).", "a r²SCAN single point in VASP, to screen a proposed structure, 22 runs (97 atoms): 401 to 1,009 s each on 16 vCPUs (AMD EPYC, Intel Xeon).", "a r²SCAN relaxation in VASP, with the guest's force constants, 7 runs (97 atoms): 1,053 to 1,832 s each on 32 vCPUs (AMD EPYC, Intel Xeon).", "a r²SCAN search for a saddle in VASP, with the guest's force constants and a descent to its ends, 7 runs (97 atoms): 1,709 to 5,329 s each on 32 vCPUs (AMD EPYC, Intel Xeon).", "a r²SCAN search for a saddle in VASP, from an elastic band, with the guest's force constants and a descent to its ends (97 atoms): 8,063 s on 32 vCPUs (AMD EPYC).", "PBEsol single points in VASP, with and without spin, 2 runs (97 atoms): 940 to 1,546 s each on 16 vCPUs (AMD EPYC)."]}